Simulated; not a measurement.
{"formula": "LuSc(BO3)2", "space_group": "R-3", "property": "electric field gradients and quadrupole couplings", "method": {"name": "r²SCAN", "program": "dft", "known_error": "In our tests on 74 crystals, 83 quadrupole couplings of various elements lay typically 10% from the measured ones, and within 25% four times in five, though small ones can be far off."}, "notes": ["The gradients are for atoms at rest. Vzz is the tensor's principal value of largest size. A coupling is the size of eQVzz/h, for the isotope's tabulated quadrupole moment Q (Stone, IAEA, INDC(NDS)-0833, 2021).", "Spin–orbit coupling is left out, which can move the gradients at and beside Lu. In our tests it moved some heavy elements' by next to nothing, and Bi's in Bi₂Se₃ by over half.", "The remaining notes are on the crystal's structure and ground state.", "The gap in r²SCAN is typically 20 to 30% too narrow, by our tests."], "caution": "Some of these results are doubtful; see the notes after them.", "structure": {"cell": {"a": 4.838, "c": 15.722}, "sites": [["Lu", "3a", 0, 0, 0], ["Sc", "3b", 0, 0, 0.5], ["B", "6c", 0, 0, 0.2465], ["O", "18f", 0.0131, 0.291, 0.2475]], "relaxed_in": "r²SCAN", "starting_structure": "a calculated one from the Materials Project"}, "values": {"sites": {"Lu": {"Vzz_1e21_V_per_m2": -10.9, "asymmetry": 0.0, "isotope": "175Lu", "quadrupole_coupling_size_MHz": 919, "highest_NQR_line_MHz": 197}, "Sc": {"Vzz_1e21_V_per_m2": -1.71, "asymmetry": 0.0, "isotope": "45Sc", "quadrupole_coupling_size_MHz": 9.1, "highest_NQR_line_MHz": 1.95}, "B": {"Vzz_1e21_V_per_m2": 2.75, "asymmetry": 0.0, "Vzz_axis": "along c", "isotope": "11B", "quadrupole_coupling_size_MHz": 2.7, "highest_NQR_line_MHz": 1.35}, "O": {"Vzz_1e21_V_per_m2": -5.68, "asymmetry": 0.9, "isotope": "17O", "quadrupole_coupling_size_MHz": 3.52, "highest_NQR_line_MHz": 0.945}}}, "ground_state": {"method": "r²SCAN", "program": "dft", "energy_above_hull_meV_per_atom": 4, "magnetic_order": "none"}, "notes_on_the_results": {"notes": ["By Löwdin's projections, B's p orbital along the axis of Vzz holds 0.51 electrons, and the two across it 0.64 each on average. These counts move charge from anions to cations, so they compare only between sites with like neighbours, and to about 0.03 electron. In our tests an imbalance of under 0.2 electron followed the gradient poorly.", "Where the asymmetry is near 1, Vzz's sign and axis say little."]}, "run_times": {"this_property": ["r²SCAN single point with electric field gradients (10 atoms, 432 k-points): 16 s on 4 vCPUs (Intel Xeon).", "r²SCAN single point (10 atoms, 432 k-points): 17 s on 4 vCPUs (Intel Xeon).", "Together these used 2.2 vCPU-minutes."]}}